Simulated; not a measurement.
{"formula": "SrLa2YIr", "space_group": "P4/mmm", "property": "relaxed structure and formation energy", "method": {"name": "r²SCAN", "program": "our DFT code", "known_error": "On alloys and other crystals with few anions or none in our tests, it missed measured formation enthalpies by 0.05 eV per atom and volumes by 1.5% on average. Its competing phases and elements may have used any of our builds. Put on one zero, their energies agreed within 0.13 meV per atom in nine of ten, but about one magnetic run in fifty ended in another state."}, "notes": ["A learned potential took the relaxation's first steps, and DFT finished it. No distortion of lower symmetry was looked for, except any that an order of spins or orbitals brings, so the crystal may be unstable against one.", "The values with spin–orbit coupling rest on a further run, with no atom moved. All the others leave it out. In our tests on six compounds, our DFT code and VASP differed by 0.01 eV per atom on average in the coupling's effect on the formation energy.", "The hull is built from a list of measured and predicted phases of these elements, in the same method. Most of those were relaxed by a learned potential and then loosely by DFT, which in a few left the potential's cell as it was.", "In our tests the cohesive energies of 22 transition metals missed by 0.4 eV per atom on average, and a compound carries its elements' errors in proportion.", "The states at the Fermi level are averaged over about 0.1 eV.", "Our list of phases has no other structure of this formula, so none was compared."], "values": {"formation_energy_eV_per_atom": -0.363, "energy_above_hull_meV_per_atom": 85, "cohesive_energy_eV_per_atom": 4.54, "band_gap_eV": 0.0, "states_at_fermi_level_per_eV_per_atom": 0.98, "unenhanced_sommerfeld_coefficient_mJ_per_K2_per_mol_of_atoms": 2.32, "density_g_per_cm3": 5.79, "volume_Å3_per_atom": 37.09, "magnetic_order": "none", "formation_energy_with_spin_orbit_eV_per_atom": -0.352, "band_gap_with_spin_orbit_eV": 0.0, "states_at_fermi_level_with_spin_orbit_per_eV_per_atom": 0.96, "dimensions_of_bonding": 3, "is_polar": false, "nearest_neighbours_Å": {"La–Ir": 2.85, "Y–Ir": 2.86, "Sr–Y": 4.03}, "neighbours": {"Sr": "4 Y at 4.03 Å and 8 La at 4.04 Å [cuboctahedron]", "La": "2 Ir at 2.85 Å (180° apart), 4 La at 4.03 Å, 4 Sr at 4.04 Å and 4 Y at 4.04 Å", "Y": "2 Ir at 2.86 Å (180° apart), 4 Sr at 4.03 Å and 8 La at 4.04 Å", "Ir": "4 La at 2.85 Å and 2 Y at 2.86 Å"}, "lowest_mixture_of_other_formulas": [{"formula": "La3Ir", "space_group": "Pnma", "share_of_atoms": 0.48, "formation_energy_eV_per_atom": -0.535, "structure_is_from": "the Materials Project"}, {"formula": "Y5Ir2", "space_group": "C2/c", "share_of_atoms": 0.28, "formation_energy_eV_per_atom": -0.685, "structure_is_from": "the Materials Project"}, {"formula": "Sr", "share_of_atoms": 0.2}, {"formula": "La", "share_of_atoms": 0.04}], "energy_above_that_mixture_meV_per_atom": 85}, "structure": {"cell": {"a": 5.694, "c": 5.719}, "sites": [["Sr", "1a", 0, 0, 0], ["La", "2e", 0, 0.5, 0.5], ["Y", "1c", 0.5, 0.5, 0], ["Ir", "1d", 0.5, 0.5, 0.5]], "relaxed_in": "r²SCAN", "before_relaxation": {"source": "a calculated one from the Alexandria database", "space_group": "P4/mmm", "cell": {"a": 5.702, "c": 5.701}, "sites": [["Sr", "1a", 0, 0, 0], ["La", "2e", 0, 0.5, 0.5], ["Y", "1c", 0.5, 0.5, 0], ["Ir", "1d", 0.5, 0.5, 0.5]]}}, "notes_on_the_results": {"notes": ["The formation energy is relative to fcc Sr (ferromagnetic in r²SCAN, unlike the real metal; the moments lower that metal by about 8 meV per Sr atom), double hcp La, hcp Y (ferromagnetic in r²SCAN, unlike the real metal; the moments lower that metal by about 40 meV per Y atom) and fcc Ir.", "No lower state came from starting with parallel or opposed spins."]}, "run_times": {"relaxation_and_ground_state": ["The learned potential PET-MAD, first guess at the structure, which DFT may not use (5 atoms): 10 s on 4 vCPUs (AMD EPYC).", "Our DFT code, r²SCAN single point, 9 runs (5 atoms): from 9 s (180 k-points, light settings) to 19 s (180 k-points, spin-polarised, light settings) on 4 vCPUs, summing to 2.4 min.", "Our DFT code, r²SCAN relaxation, 2 runs (5 atoms): 14 s (200 k-points, 6 steps) and 30 s (432 k-points, 5 steps) on 4 vCPUs (AMD EPYC).", "Our DFT code, r²SCAN single point with band energies (5 atoms, 250 k-points, bands at 115 k-points): 15 s on 4 vCPUs (AMD EPYC).", "Our DFT code, r²SCAN single point with density of states (5 atoms, 5×5×5 k-mesh, 10×10×10 k-mesh for the density of states): 10 s on 4 vCPUs (AMD EPYC).", "Our DFT code, r²SCAN+SOC single point with density of states (5 atoms, 5×5×5 k-mesh, 10×10×10 k-mesh for the density of states): 13 s on 16 vCPUs (AMD EPYC).", "Together these used 18 vCPU-minutes."]}}